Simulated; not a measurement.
{"formula": "HoBi2O4Cl", "space_group": "P4/mmm", "property": "elastic stiffness", "method": {"name": "r²SCAN, from the stresses under strains of about 1% with the atoms relaxed, at 0 K", "program": "our DFT code", "known_error": "In our tests of r²SCAN on semiconductors and insulators without moments, the bulk modulus was typically 6% from the measured one (167 crystals), and the shear modulus 4%, mostly too high (57)."}, "notes": ["The constants are the independent ones, in Voigt's notation, with x along a and y in the plane of a and b.", "The first three moduli are a polycrystal's, as Hill's means of Reuss's and Voigt's bounds, and they give the sound speeds and the Debye temperature. The hydrostatic bulk modulus is a single crystal's, in the limit of zero pressure. The minimum conductivity is Cahill's estimate of what vibrations alone would carry in the same solid fully disordered, at high temperature, and isn't the crystal's.", "An elastically stable crystal can still have unstable vibrations.", "With 4f held in the core, any softening from those electrons' order or their response to a strain is left out. In our tests on 19 such crystals of trivalent lanthanides, eight of them elements, the bulk modulus was typically 4% from the measured one.", "The values leave out spin–orbit coupling.", "The remaining notes are on the crystal's structure and ground state.", "Ho is calculated as trivalent, with its 4f electrons held in the core, so their moment and levels are left out. Its PAW file is pslibrary's, regenerated with an added f projector that was set by agreement with VASP.", "The gap in r²SCAN is typically 20 to 30% too narrow, by our tests.", "With spin–orbit coupling a gap in r²SCAN is usually too narrow, so it needn't be nearer the real one than the gap without.", "The ground state's values with spin–orbit coupling are our DFT code's without it, plus the changes that VASP finds in r²SCAN, since our DFT code can't add it with our PAW files that hold 4f electrons in the core."], "caution": "The crystal's structure or ground state is in some doubt; see the notes after the results.", "values": {"bulk_modulus_GPa": 78.9, "shear_modulus_GPa": 42.1, "young_modulus_GPa": 107, "poisson_ratio": 0.27, "elastically_stable": true, "elastic_constants_GPa": {"C11": 184, "C12": 99.1, "C13": 32.1, "C33": 91.5, "C44": 24.1, "C66": 94.2}, "density_g_per_cm3": 8.53, "hydrostatic_bulk_modulus_GPa": 70.5, "bulk_modulus_bounds_GPa": [70.5, 87.3], "shear_modulus_bounds_GPa": [36.0, 48.2], "universal_anisotropy_index": 1.9, "bulk_over_shear_modulus": 1.88, "young_moduli_along_x_y_z_GPa": [128, 128, 84.2], "linear_compressibilities_along_x_y_z_per_TPa": [2.49, 2.49, 9.18], "longitudinal_sound_speed_km_per_s": 3.98, "transverse_sound_speed_km_per_s": 2.22, "mean_sound_speed_km_per_s": 2.47, "debye_temperature_K": 289, "minimum_lattice_thermal_conductivity_W_per_m_K": 0.72}, "structure": {"cell": {"a": 3.848, "c": 8.965}, "sites": [["Ho", "1a", 0, 0, 0], ["Bi", "2h", 0.5, 0.5, 0.2766], ["O", "4i", 0, 0.5, 0.1523], ["Cl", "1b", 0, 0, 0.5]], "relaxed_in": "r²SCAN", "starting_structure": "a measured one from the Crystallography Open Database"}, "ground_state": {"method": "r²SCAN", "program": "our DFT code", "energy_above_hull_meV_per_atom": 0, "magnetic_order_without_4f_moments": "none"}, "notes_on_the_results": {"notes": ["The remaining notes are on the crystal's structure and ground state.", "The ground state's band edges weren't searched for again with spin–orbit coupling, so its gap with that may be too wide."]}, "run_times": {"this_property": ["Our DFT code, r²SCAN relaxation in a fixed cell for the elastic constants, 5 runs (8 atoms, 128 k-points): from 8 s (1 step) to 29 s (5 steps) on 4 vCPUs (AMD EPYC), summing to 98 s."]}}